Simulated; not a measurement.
{"formula": "SrCN2", "space_group": "Pnma", "property": "phonon spectrum", "method": {"name": "harmonic phonons by finite displacements in r²SCAN", "program": "The DFT code for the forces and phonopy 4.13 for the interpolation, with our own scripts for the force constants and sums", "known_error": "In our tests of r²SCAN on insulators without moments, the highest optical frequency at Γ, without any longitudinal shift, was typically 1.3% from the measured one (91 crystals) and the entropy at 298 K 1.2% (62), with nine in ten within about 6 and 4%, but one soft polar mode was 30% too low."}, "notes": ["The force constants are from frozen waves at 10 distinct wavevectors, on a superlattice that is at least 13 Å across.", "The LO–TO splitting is from Born charges and ε∞ found by perturbation theory with r²SCAN.", "The optical frequencies at Γ are without the shift of the longitudinal modes.", "The sums over the modes are given whether or not the crystal survives to each temperature, and leave out anharmonicity and thermal expansion.", "An instability between the calculated wavevectors could be missed, as could a weak one to a uniform strain.", "The Debye temperature is that of a Debye spectrum with the same mean frequency, and can lie far from the usual one, which rests on the sound waves.", "The dispersion's lines are in the reciprocal axes of the conventional cell, and run from Γ up to the wave that doubles the primitive cell. A point with * is interpolated, which is least sure for the lowest branches, and can make a real mode imaginary. At ζ = 0 the longitudinal modes have their shift for that direction.", "Wavevectors q are in the reciprocal axes of the conventional cell.", "The remaining notes are on the crystal's structure and ground state.", "The gap in r²SCAN is typically 20 to 30% too narrow, by our tests."], "structure": {"cell": {"a": 12.448, "b": 3.966, "c": 5.401}, "sites": [["Sr", "4c", 0.1308, 0.25, 0.1131], ["C", "4c", 0.377, 0.25, 0.1143], ["N", "4c", 0.3274, 0.25, 0.9168], ["N", "4c", 0.4234, 0.25, 0.3151]], "relaxed_in": "r²SCAN", "starting_structure": "a calculated one from the Materials Project"}, "values": {"has_imaginary_modes": false, "highest_frequency_cm-1": 2160, "optical_frequencies_at_gamma_cm-1": [51, 57, 61, 66, 78, 89, 116, 136, 141, 196, 199, 203, 204, 204, 209, 210, 214, 222, 228, 229, 234, 235, 236, 238, 244, 258, 310, 311, 335, 664, 664, 665, 666, 675, 679, 680, 683, 1296, 1296, 1297, 1297, 2023, 2043, 2055, 2059], "highest_longitudinal_frequency_at_gamma_cm-1": 2160, "frequencies_at_zone_boundary_cm-1": {"q = (1/2, 0, 0)": [30, 30, 33, 33, 68, 68, 73, 73, 82, 82, 146, 146, 196, 196, 206, 206, 210, 210, 213, 213, 228, 228, 234, 234, 235, 235, 253, 253, 311, 311, 325, 325, 664, 664, 666, 666, 679, 679, 682, 682, 1296, 1296, 1297, 1297, 2033, 2033, 2077, 2077], "q = (0, 0, 1/2)": [48, 48, 56, 56, 80, 80, 102, 102, 130, 130, 177, 177, 185, 185, 199, 199, 206, 206, 213, 213, 226, 226, 231, 231, 237, 237, 253, 253, 274, 274, 304, 304, 664, 664, 666, 666, 677, 677, 683, 683, 1296, 1296, 1296, 1296, 2065, 2065, 2141, 2141], "q = (1/2, 0, 1/2)": [48, 48, 51, 51, 80, 80, 99, 99, 155, 155, 156, 156, 184, 184, 199, 199, 206, 206, 215, 215, 226, 226, 231, 231, 238, 238, 248, 248, 289, 289, 294, 294, 664, 664, 666, 666, 677, 677, 683, 683, 1296, 1296, 1296, 1296, 2065, 2065, 2141, 2141], "q = (0, 1/2, 1/2)": [75, 75, 78, 78, 97, 97, 118, 118, 138, 138, 146, 146, 188, 188, 198, 198, 213, 213, 216, 216, 230, 230, 233, 233, 257, 257, 259, 259, 305, 305, 315, 315, 670, 670, 670, 670, 677, 677, 678, 678, 1296, 1296, 1296, 1296, 2028, 2028, 2039, 2039], "q = (0, 1/2, 0)": [79, 79, 90, 90, 99, 99, 109, 109, 171, 171, 172, 172, 184, 184, 190, 190, 213, 213, 223, 223, 244, 244, 247, 247, 255, 255, 267, 267, 271, 271, 285, 285, 672, 672, 673, 673, 678, 678, 679, 679, 1296, 1296, 1296, 1296, 2022, 2022, 2033, 2033], "q = (1/2, 1/2, 1/2)": [82, 82, 82, 82, 101, 101, 101, 101, 142, 142, 142, 142, 194, 194, 194, 194, 214, 214, 214, 214, 233, 233, 233, 233, 257, 257, 257, 257, 310, 310, 310, 310, 670, 670, 670, 670, 678, 678, 678, 678, 1296, 1296, 1296, 1296, 2033, 2033, 2033, 2033], "q = (1/2, 1/2, 0)": [89, 89, 89, 89, 99, 99, 99, 99, 176, 176, 176, 176, 183, 183, 183, 183, 217, 217, 217, 217, 248, 248, 248, 248, 259, 259, 259, 259, 279, 279, 279, 279, 672, 672, 672, 672, 679, 679, 679, 679, 1296, 1296, 1296, 1296, 2028, 2028, 2028, 2028]}, "dispersion_cm-1": {"(ζ, 0, 0)": {"ζ = 0": [0, 0, 0, 51, 57, 61, 67, 78, 89, 116, 136, 141, 196, 203, 203, 204, 209, 210, 211, 214, 228, 229, 234, 235, 236, 238, 244, 258, 310, 311, 315, 336, 664, 664, 665, 666, 679, 680, 681, 683, 1296, 1296, 1297, 1297, 2023, 2055, 2059, 2084], "ζ = 1/4*": [16, 17, 34, 43, 48, 67, 74, 77, 87, 99, 143, 144, 196, 199, 204, 207, 207, 211, 211, 213, 228, 229, 234, 235, 236, 236, 248, 256, 309, 314, 316, 333, 664, 664, 665, 666, 679, 680, 682, 683, 1296, 1296, 1297, 1297, 2025, 2044, 2068, 2082], "ζ = 1/2": [30, 30, 33, 33, 68, 68, 73, 73, 82, 82, 146, 146, 196, 196, 206, 206, 210, 210, 213, 213, 228, 228, 234, 234, 235, 235, 253, 253, 311, 311, 325, 325, 664, 664, 666, 666, 679, 679, 682, 682, 1296, 1296, 1297, 1297, 2033, 2033, 2077, 2077]}, "(0, ζ, 0)": {"ζ = 0": [0, 0, 0, 51, 57, 61, 66, 78, 89, 116, 136, 141, 196, 199, 203, 203, 209, 210, 214, 222, 228, 229, 234, 234, 235, 238, 244, 258, 310, 311, 316, 335, 664, 665, 666, 673, 675, 679, 680, 683, 1296, 1296, 1297, 1297, 2023, 2043, 2055, 2059], "ζ = 1/4*": [45, 56, 72, 76, 83, 95, 98, 105, 134, 140, 145, 147, 174, 188, 189, 193, 211, 213, 220, 226, 226, 240, 244, 246, 250, 252, 254, 260, 295, 298, 301, 313, 668, 668, 669, 674, 676, 679, 680, 682, 1293, 1296, 1297, 1300, 2019, 2035, 2038, 2046], "ζ = 1/2": [79, 79, 90, 90, 99, 99, 109, 109, 171, 171, 172, 172, 184, 184, 190, 190, 213, 213, 223, 223, 244, 244, 247, 247, 255, 255, 267, 267, 271, 271, 285, 285, 672, 672, 673, 673, 678, 678, 679, 679, 1296, 1296, 1296, 1296, 2022, 2022, 2033, 2033]}, "(0, 0, ζ)": {"ζ = 0": [0, 0, 0, 51, 57, 61, 66, 78, 89, 117, 136, 141, 196, 199, 203, 204, 209, 210, 214, 222, 228, 229, 231, 234, 235, 236, 238, 258, 300, 311, 321, 335, 664, 664, 665, 666, 675, 680, 682, 683, 1296, 1296, 1297, 1297, 2023, 2043, 2059, 2160], "ζ = 1/4*": [33, 34, 57, 63, 71, 78, 79, 83, 117, 118, 150, 159, 187, 190, 200, 205, 206, 211, 211, 221, 224, 227, 229, 232, 238, 241, 247, 254, 286, 295, 306, 324, 664, 664, 666, 666, 676, 678, 683, 683, 1293, 1296, 1298, 1300, 2046, 2048, 2103, 2155], "ζ = 1/2": [48, 48, 56, 56, 80, 80, 102, 102, 130, 130, 177, 177, 185, 185, 199, 199, 206, 206, 213, 213, 226, 226, 231, 231, 237, 237, 253, 253, 274, 274, 304, 304, 664, 664, 666, 666, 677, 677, 683, 683, 1296, 1296, 1296, 1296, 2065, 2065, 2141, 2141]}}, "density_of_states": {"bin_width_cm-1": 200, "percent_of_modes": [32, 35, 0, 17, 0, 0, 8, 0, 0, 0, 8]}, "mean_frequency_cm-1": 516, "mean_frequency_by_element_cm-1": {"Sr": 128, "C": 849, "N": 544}, "debye_temperature_of_the_mean_frequency_K": 990, "widest_gap_cm-1": 718, "branch_groups": [{"branches": 32, "range_cm-1": [0, 336], "kinetic_energy_percent": {"N": 50, "Sr": 37, "C": 12}}, {"branches": 8, "range_cm-1": [664, 683], "kinetic_energy_percent": {"C": 67, "N": 33}}, {"branches": 4, "range_cm-1": [1293, 1300], "kinetic_energy_percent": {"N": 100}}, {"branches": 4, "range_cm-1": [2018, 2160], "kinetic_energy_percent": {"C": 70, "N": 30}}], "zero_point_energy_meV_per_atom": 96.0, "vibrational_free_energy_meV_per_atom": {"50 K": 96, "100 K": 94, "200 K": 82, "298 K": 63, "600 K": -27, "1000 K": -197}, "vibrational_entropy_J_per_K_mol_atoms": {"50 K": 2.0, "100 K": 6.5, "200 K": 15.1, "298 K": 21.5, "600 K": 35.0, "1000 K": 46.3}, "isochoric_heat_capacity_J_per_K_mol_atoms": {"50 K": 3.9, "100 K": 9.5, "200 K": 14.9, "298 K": 17.4, "600 K": 21.0, "1000 K": 23.0}, "isochoric_specific_heat_at_298_K_J_per_g_K": 0.546, "mean_on_site_force_constant_N_per_m": {"Sr": 105, "C": 854, "N": 475}, "rms_displacement_along_one_axis_at_298_K_Å": {"Sr": 0.106, "C": 0.104, "N": 0.12}, "rms_displacement_along_one_axis_at_0_K_Å": {"Sr": 0.044, "C": 0.06, "N": 0.067}, "rms_displacement_by_axis_at_298_K_Å": {"Sr": {"a": 0.107, "b": 0.099, "c": 0.112}, "C": {"a": 0.104, "b": 0.104, "c": 0.102}, "N": {"a": 0.123, "b": 0.127, "c": 0.108}}}, "ground_state": {"method": "r²SCAN", "program": "dft", "energy_above_hull_meV_per_atom": 0, "magnetic_order": "none"}, "notes_on_the_results": {"notes": ["The zone's boundary is listed only where a wave doubles the cell. The softest mode there has 70% of its kinetic energy on Sr and 21% on N, and moves the atoms mostly along b."]}, "run_times": {"this_property": ["r²SCAN single point, 17 runs (16 atoms, 64 k-points): 11 to 24 s each on 4 vCPUs (AMD EPYC), summing to 6.0 min.", "r²SCAN single point, 72 runs: from 12 s (32 atoms, 32 k-points) to 52 s (64 atoms, 16 k-points) on 16 vCPUs (AMD EPYC), summing to 26 min.", "r²SCAN DFPT permittivity and Born charges with their ground state (16 atoms, 40 k-points, further k-points of its own for the field's response): 11 s on 16 vCPUs (AMD EPYC).", "phonopy, phonon spectrum and thermal properties from given force constants (16 atoms): 4 s on 4 vCPUs (AMD EPYC).", "phonopy, phonon density of states from given force constants (16 atoms): 2 s on 4 vCPUs (AMD EPYC).", "phonopy, phonon dispersion from given force constants (16 atoms): 2 s on 4 vCPUs (AMD EPYC).", "Together these used 7.3 vCPU-hours."]}}